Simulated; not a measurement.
{"formula": "Pd5GaP", "space_group": "P4/mmm", "property": "Seebeck coefficient against doping and temperature", "of": {"carriers": "electrons"}, "method": {"name": "Boltzmann equation at a constant relaxation time, on HSE06's bands with spin–orbit coupling, as our own script fitted them to its levels and r²SCAN's", "program": "The DFT code and BoltzTraP2 26.3.1", "known_error": "In our tests on five undoped semimetals at 300 K, it had the wrong sign in two, and missed the measured coefficients by 8 to 79 μV/K, while it gave another, Fe₂VAl, a false gap of about 1 eV. In later tests with the DFT code on ScAs and WSi₂, whose bands overlap by over 1 eV, it had the right signs, and missed their small coefficients by up to 7 μV/K. Our only test on a doped crystal whose bands overlap by over 0.1 eV in r²SCAN was Cu₃SbSe₄, which is really a semiconductor, and there it missed measured coefficients by up to 370 μV/K."}, "notes": ["Each mass is that of one parabolic band with as many electrons and the same conductivity or Seebeck coefficient. Those are of the electrons alone, and count the undoped crystal's own among them.", "The values without an axis are for grains of all orientations side by side.", "While one sign of carrier conducts, the coefficient depends on how the relaxation time changes with energy, and not on its length. The second set of values has scattering in proportion to the density of states, which in doped crystals missed measurements by more, nearly always falling short, and sometimes had the wrong sign. Among undoped semimetals it had the measured sign in CoSi, NbP, NbAs, TaAs and ScAs, but on r²SCAN's bands not in Fe₂VAl.", "Doping only moves the Fermi level in the static crystal's bands, which is crude at 10²¹ per cm³. Phonon drag and polarons are left out, and whether the crystal can be so doped or so heated isn't calculated."], "caution": "Some of these results are doubtful; see the notes after them.", "structure": {"cell": {"a": 3.899, "c": 6.795}, "sites": [["Pd", "1a", 0, 0, 0], ["Pd", "4i", 0, 0.5, 0.291], ["Ga", "1c", 0.5, 0.5, 0], ["P", "1b", 0, 0, 0.5]], "relaxed_in": "r²SCAN", "starting_structure": "a calculated one from the Materials Project"}, "values": {"seebeck_coefficient_microvolt_per_K": null}, "ground_state": {"method": "r²SCAN", "program": "dft", "energy_above_hull_meV_per_atom": 0, "magnetic_order": "none"}, "notes_on_the_results": {"notes": ["The interpolation misses further points by about 19 meV, which is more than our check allows. So the figures are only a guide, and aren't counted as this crystal's values.", "The bands are r²SCAN's, corrected by a fit to HSE06's own levels at 66 k-points. Near the edges the fit misses a point that is left out of it by about 24 meV, on average.", "The bands have an overlap of 2.39 eV, against an overlap of 1.88 eV in r²SCAN with spin–orbit coupling. A narrow gap or an overlap can change much with the method, and these results with it.", "Within 0.3 eV of their bottom, the conduction bands have minima at a point near k = (0.5, 0.44, 0) (4 valleys). Here k is in the reciprocal axes of the conventional cell. Valleys with a barrier of under 15 meV between them count as one.", "BoltzTraP2 interpolated the bands from 812 k-points that symmetry leaves distinct, and misses further points in and around the overlap by about 19 meV.", "If the real crystal has a gap, even HSE06 may leave it too narrow or closed, since the structure was relaxed without one, which can move the bonds that set it.", "The undoped crystal's own electrons and holes change the coefficient by 10 μV/K or more up to 10²⁰ per cm³ at 300 K, up to 10²¹ at 600 K and up to 10²¹ at 900 K, and the second set's often at heavier doping and lower temperature too. Those values hang on the overlap, and on giving electrons and holes the same relaxation time.", "The undoped values hang on the overlap, and the coefficient above all on the assumption that electrons and holes have the same relaxation time. At 300, 600 and 900 K the two sets disagree even in its sign, so the bands alone don't settle it.", "The highest power factor is sought among the dopings of 10¹⁷ to 10²¹ per cm³ that give the coefficient the carriers' own sign, and leave the Fermi level within 0.5 eV of the overlap. At 300, 600 and 900 K it is still rising at one of those limits. At 300, 600 and 900 K its coefficient is under 100 μV/K in size, so the carriers' own conduction of heat would leave a poor thermoelectric."]}, "run_times": {"this_property": ["r²SCAN+SOC single point with band energies, 10 runs (7 atoms, 486 k-points): from 11 s (bands at 12 k-points) to 30 s (bands at 134 k-points) on 16 vCPUs (AMD EPYC), summing to 3.4 min.", "Gaussian-process model of a hybrid's correction to the bands, 5 runs: 1 to 2 s each on 4 vCPUs, summing to 7 s.", "HSE06+SOC single point with band energies, 4 runs (7 atoms, 75 k-points, light settings): from 4.3 min (bands at 12 k-points) to 7.3 min (bands at 18 k-points) on 16 vCPUs (AMD EPYC), summing to 21 min.", "BoltzTraP2, band interpolation and Boltzmann transport (7 atoms, 16 bands, 812 irreducible k-points): 34 s on 4 vCPUs (AMD EPYC).", "BoltzTraP2, band interpolation and search for valleys (7 atoms, 16 bands, 812 irreducible k-points): 26 s on 4 vCPUs (AMD EPYC).", "Together these used 6.7 vCPU-hours."]}}